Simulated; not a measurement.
{"material": "amorphous SiO₂/largely crystalline HfO₂ with an oxide layer of 50% Nb and 50% Tm, at 10.9×10¹⁴ cations/cm²", "family": "thinner and thicker dipole layers between amorphous silica and largely crystalline hafnia", "design": {"dopant": "Nb", "codopant": "Tm", "share": 50, "cations": 12}, "added_cations_1e14_per_cm2": {"Nb": 5.44, "Tm": 5.44}, "method": "Learned potentials made this structure. NEP89 quenched the two films, and PET-MAD relaxed them, and then, with every mass set to 25 u, melted the middle of the stack at 5000 K, held it at 3200 K for 4.5 ps, cooled it to 1400 K in 9 ps and then to 100 K, and relaxed it. r²SCAN in our DFT code at 500 eV (PAW, Γ point, dipole correction) then relaxed it for up to 12 steps, towards 0.12 eV/Å. Atoms tagged 0 stayed where the potentials put them, and those tagged 2 moved as one body. The undoped stacks' and crystalline oxides' values were calculated beforehand in our DFT code, with the same PAW files. A threshold shift is the vacuum step of a blank, which is the same stack with a layer of HfO₂, less this stack's. The learned potential is poor for open 4f shells, so it melted Lu in place of Tm, and only the DFT relaxation tells the two apart. There Tm is trivalent, with its 4f electrons held in the core, so their levels are left out of the gap. The blank's layer has as many cations as this one. What HSE06 adds to the blank is taken from a blank with eight. No cell was tested for whether bonds still join the silica to the hafnia.", "check_against_measurements": "At this dose the method failed its check. With La, Al and Y, mean shifts from the blank were 0.37 V off, where predicting no shift gives 0.29, though the three came out in the measured order. From the stack with no layer, which wasn't the check's zero, they were 0.20 V off. The measured values were interpolated or scaled from other doses, and the other elements and quantities are unchecked at this one. No measured shift was compared for Nb. No measured shift was compared for Tm.", "limits": "There is no silicon channel, gate metal or fixed charge, and the layer was put at the interface by hand. The potentials have no explicit long-range electrostatics. PET-MAD's energies favour large dipoles more than r²SCAN's do, so it probably exaggerates differences between layers. The slab's free faces can set its gap. The melt's height is fixed by an assumed volume for each oxide, which the added thickness mostly repeats.", "note": "This is one small glass. Its step scatters from glass to glass by 0.6 to 1.2 V, depending on the layer, so only the mean of many is a prediction. A state's shares are as our DFT code divides it among the atoms, and another division would give other shares.", "caution": "Some of these results are doubtful; see the notes after them.", "zero_of_the_shifts": "The blank only adds HfO₂ to HfO₂, which should shift nothing, yet its vacuum step lies 0.41 ± 0.05 V from that of the stack with no layer, for an unknown cause. So the zero of these shifts is unsure by about that much, and those from the blank were mostly more negative than the measured ones. This layer's mean shift is negative from the blank and positive from the stack with no layer, so the calculation doesn't show which way it moves a threshold.", "threshold_shift_of_all_cells_V": {"mean": -0.107, "standard_error": 0.078, "cells": 128, "mean_from_the_stack_with_no_layer": 0.303}, "r2SCAN": {"vacuum_step_hafnia_less_silica_eV": -0.55, "slab_gap_eV": 3.124, "highest_filled_state_shares": {"Si": 0.01, "O": 0.94, "Hf": 0.0, "Nb": 0.0, "Tm": 0.05}, "lowest_empty_state_shares": {"Si": 0.0, "O": 0.31, "Hf": 0.01, "Nb": 0.66, "Tm": 0.01}, "threshold_shift_V": -1.063, "largest_force_left_eV_per_angstrom": 0.096, "dopants": {"Nb": {"effective_coordination_number": 4.37, "oxygen_bond_angstrom": 1.905, "share_of_its_oxygens_on_Si": 0.18, "share_of_its_oxygens_on_Hf": 0.32}, "Tm": {"effective_coordination_number": 5.18, "oxygen_bond_angstrom": 2.204, "share_of_its_oxygens_on_Si": 0.46, "share_of_its_oxygens_on_Hf": 0.19}}, "Si_O_Si_bridges": 41, "oxygens_on_one_Si": 14, "O_O_bonds": 0}, "structure_from_the_learned_potentials": {"cell_angstrom": [10.5, 10.5, 31.0], "elements": "Si O Si O O Si Si O Si O O O O Si O Si O O O O Si O Si O O Si Si Si O O O O Si O O Si O O O Si O O O Si O Si O O O O O O O Si Si O O O O O O O Si Si Si O Si O O Si O O Hf Hf Hf Hf Hf O O O Hf Hf O Hf Hf O O O O O O Hf O O O O O O Hf Hf O Hf O O O O O O Hf O O O Hf O Hf O Hf Hf O O O O O Hf O Hf O O O O O Hf Hf O Hf Hf O O O O O O O O O O O Nb O O O O O O Tm O O Tm Tm Nb O O O O Nb Nb Nb O O O O O Tm O O O Tm Nb O Tm", "tags": "111100101001000000000101111000010101001010100010101100110001111111110011222122222111221121121212111112121112121222121121221212121221122121112122111111111111111111111111111111111111", "positions_angstrom": [[7.493, 4.933, 9.123], [4.506, 4.569, 11.773], [9.667, 5.799, 15.887], [9.866, 8.184, 9.629], [0.617, 8.298, 5.818], [5.634, 7.336, 8.499], [6.152, 4.406, 11.685], [6.863, 6.361, 8.949], [0.946, 0.399, 11.909], [8.092, 10.269, 7.895], [0.619, 5.64, 5.954], [4.812, 7.866, 9.764], [3.835, 1.949, 5.328], [0.667, 4.243, 6.784], [4.625, 6.351, 7.673], [8.202, 0.136, 6.3], [4.425, 3.103, 7.57], [7.179, 9.641, 5.488], [0.771, 4.534, 8.383], [8.822, 2.155, 8.529], [4.677, 1.736, 8.408], [6.526, 4.134, 10.11], [8.435, 2.931, 7.162], [3.862, 9.735, 11.2], [9.435, 7.178, 12.057], [3.19, 5.482, 11.557], [3.863, 0.846, 11.252], [1.352, 7.004, 6.414], [7.817, 1.752, 6.177], [5.42, 7.312, 5.327], [9.778, 3.491, 6.462], [2.1, 8.49, 9.831], [3.579, 0.453, 5.971], [6.834, 3.035, 12.272], [2.006, 3.444, 6.352], [3.514, 8.318, 10.593], [9.753, 10.49, 5.82], [1.272, 7.04, 8.048], [3.256, 7.173, 11.756], [5.799, 8.831, 5.893], [1.067, 9.623, 12.93], [2.869, 7.014, 5.866], [1.304, 2.579, 19.941], [7.788, 0.97, 8.943], [6.238, 1.427, 8.732], [0.658, 9.84, 6.316], [8.885, 5.49, 9.818], [2.009, 0.063, 5.761], [2.846, 5.361, 9.923], [0.725, 9.852, 7.925], [7.707, 0.871, 10.601], [7.691, 0.9, 13.248], [3.978, 0.544, 7.549], [3.627, 3.347, 6.174], [4.248, 0.268, 16.786], [0.555, 10.438, 10.409], [5.976, 8.555, 7.486], [4.214, 4.76, 5.575], [7.401, 4.099, 7.685], [2.077, 5.227, 12.722], [10.25, 1.36, 12.404], [3.913, 1.668, 9.849], [9.64, 6.792, 10.503], [1.455, 5.787, 9.173], [6.88, 1.438, 11.931], [6.771, 5.677, 12.369], [0.667, 9.18, 9.4], [8.139, 5.902, 15.548], [4.566, 9.791, 5.41], [4.319, 6.324, 6.07], [3.34, 0.313, 15.462], [0.665, 6.21, 10.519], [6.901, 4.344, 24.142], [9.488, 2.59, 25.24], [4.238, 9.593, 25.233], [2.619, 4.168, 20.271], [9.49, 9.59, 25.238], [8.341, 0.844, 25.666], [5.492, 6.091, 23.657], [2.77, 6.093, 23.852], [1.654, 4.344, 24.144], [5.442, 6.16, 21.516], [4.163, 4.567, 21.521], [0.036, 2.469, 21.581], [9.487, 6.089, 25.239], [5.532, 4.346, 25.616], [9.339, 4.295, 21.918], [1.39, 4.215, 21.965], [0.282, 7.846, 25.606], [1.459, 9.59, 19.997], [6.65, 2.614, 20.061], [1.654, 7.844, 24.136], [9.162, 9.646, 19.386], [8.34, 4.344, 25.668], [10.479, 1.456, 17.664], [0.281, 4.339, 25.614], [7.089, 6.063, 20.2], [3.999, 9.502, 19.932], [2.731, 7.9, 20.323], [2.862, 0.776, 20.006], [1.776, 6.069, 20.204], [6.903, 7.838, 24.138], [6.682, 9.698, 20.13], [2.767, 2.596, 23.856], [6.625, 0.915, 22.0], [4.789, 6.134, 16.753], [4.528, 6.741, 19.62], [0.243, 2.586, 23.658], [5.256, 2.627, 21.537], [8.022, 6.089, 23.846], [6.706, 7.906, 21.923], [5.489, 2.602, 23.657], [6.905, 0.843, 24.138], [2.767, 9.594, 23.845], [0.117, 9.547, 21.478], [5.53, 0.845, 25.605], [7.842, 0.905, 20.261], [5.237, 9.605, 21.574], [8.341, 7.836, 25.666], [9.218, 2.519, 20.005], [8.017, 2.595, 23.851], [3.091, 7.847, 25.663], [9.338, 0.647, 21.644], [4.238, 2.595, 25.242], [1.384, 7.88, 21.991], [1.652, 0.843, 24.138], [9.474, 7.729, 21.175], [3.091, 0.842, 25.664], [0.755, 9.423, 16.959], [0.24, 9.594, 23.652], [5.532, 7.844, 25.609], [7.77, 7.998, 20.071], [8.025, 4.25, 20.342], [3.09, 4.347, 25.673], [4.24, 6.094, 25.242], [0.1, 5.943, 21.432], [5.49, 9.589, 23.65], [7.955, 2.325, 15.528], [7.791, 1.028, 18.132], [6.624, 4.324, 22.003], [0.247, 6.089, 23.659], [3.436, 0.811, 18.07], [0.281, 0.838, 25.612], [8.014, 9.591, 23.856], [10.275, 6.855, 17.025], [1.378, 0.832, 21.95], [8.88, 10.182, 15.936], [7.058, 2.511, 17.153], [10.338, 4.355, 16.276], [0.007, 6.23, 14.496], [1.872, 8.187, 14.932], [2.244, 5.77, 16.025], [9.806, 5.195, 19.663], [2.512, 4.217, 18.184], [6.995, 10.29, 15.001], [4.124, 7.803, 21.851], [6.811, 7.763, 18.229], [1.443, 10.348, 15.062], [10.384, 3.538, 18.284], [3.744, 4.413, 16.791], [2.418, 1.2, 11.949], [3.882, 2.596, 20.032], [4.73, 9.178, 16.975], [3.131, 3.47, 15.381], [9.704, 10.346, 17.595], [1.563, 7.414, 16.634], [9.349, 2.139, 13.951], [5.702, 0.956, 16.412], [8.093, 3.772, 18.067], [4.116, 0.816, 21.68], [0.428, 1.859, 14.88], [6.906, 8.495, 14.174], [1.247, 4.202, 14.546], [9.682, 3.812, 13.527], [5.359, 3.495, 17.235], [5.288, 1.074, 12.003], [1.078, 7.327, 13.021], [5.013, 7.558, 17.91], [2.714, 7.703, 18.078], [7.876, 6.818, 13.656]]}, "structure_after_r2SCAN": {"cell_angstrom": [10.5, 10.5, 31.0], "elements": "Si O Si O O Si Si O Si O O O O Si O Si O O O O Si O Si O O Si Si Si O O O O Si O O Si O O O Si O O O Si O Si O O O O O O O Si Si O O O O O O O Si Si Si O Si O O Si O O Hf Hf Hf Hf Hf O O O Hf Hf O Hf Hf O O O O O O Hf O O O O O O Hf Hf O Hf O O O O O O Hf O O O Hf O Hf O Hf Hf O O O O O Hf O Hf O O O O O Hf Hf O Hf Hf O O O O O O O O O O O Nb O O O O O O Tm O O Tm Tm Nb O O O O Nb Nb Nb O O O O O Tm O O O Tm Nb O Tm", "tags": "111100101001000000000101111000010101001010100010101100110001111111110011222122222111221121121212111112121112121222121121221212121221122121112122111111111111111111111111111111111111", "positions_angstrom": [[7.566, 4.961, 9.096], [4.662, 4.544, 11.63], [10.065, 5.569, 15.813], [9.959, 8.23, 9.666], [0.617, 8.298, 5.818], [5.634, 7.336, 8.499], [6.305, 4.33, 11.673], [6.863, 6.361, 8.949], [1.078, 0.354, 11.858], [8.092, 10.269, 7.895], [0.619, 5.64, 5.954], [4.893, 7.922, 9.771], [3.835, 1.949, 5.328], [0.667, 4.243, 6.784], [4.625, 6.351, 7.673], [8.202, 0.136, 6.3], [4.425, 3.103, 7.57], [7.179, 9.641, 5.488], [0.771, 4.534, 8.383], [8.822, 2.155, 8.529], [4.677, 1.736, 8.408], [6.746, 4.072, 10.123], [8.435, 2.931, 7.162], [3.844, 9.732, 11.229], [9.542, 7.125, 12.04], [3.339, 5.428, 11.419], [3.928, 0.844, 11.273], [1.352, 7.004, 6.414], [7.817, 1.752, 6.177], [5.42, 7.312, 5.327], [9.778, 3.491, 6.462], [2.195, 8.434, 9.77], [3.579, 0.453, 5.971], [6.893, 2.946, 12.299], [2.006, 3.444, 6.352], [3.577, 8.32, 10.585], [9.753, 10.49, 5.82], [1.272, 7.04, 8.048], [3.365, 7.11, 11.682], [5.799, 8.831, 5.893], [1.223, 9.532, 12.801], [2.869, 7.014, 5.866], [1.887, 2.161, 19.569], [7.788, 0.97, 8.943], [6.238, 1.427, 8.732], [0.658, 9.84, 6.316], [8.972, 5.567, 9.71], [2.009, 0.063, 5.761], [2.926, 5.343, 9.807], [0.725, 9.852, 7.925], [7.746, 0.821, 10.58], [7.803, 0.772, 13.218], [3.978, 0.544, 7.549], [3.627, 3.347, 6.174], [4.643, -0.03, 16.532], [0.811, 10.479, 10.318], [5.976, 8.555, 7.486], [4.214, 4.76, 5.575], [7.401, 4.099, 7.685], [2.221, 5.104, 12.535], [10.28, 1.211, 12.246], [3.934, 1.658, 9.862], [9.722, 6.811, 10.478], [1.5, 5.776, 9.143], [6.968, 1.355, 11.952], [6.93, 5.577, 12.38], [0.775, 9.177, 9.384], [8.512, 5.651, 15.616], [4.566, 9.791, 5.41], [4.319, 6.324, 6.07], [3.836, 0.026, 15.145], [0.749, 6.215, 10.505], [7.544, 3.892, 23.737], [10.131, 2.139, 24.836], [4.881, 9.141, 24.828], [3.233, 3.728, 19.867], [10.133, 9.138, 24.833], [8.984, 0.392, 25.261], [6.135, 5.64, 23.253], [3.413, 5.641, 23.448], [2.297, 3.892, 23.74], [6.056, 5.734, 21.097], [4.813, 4.134, 21.068], [0.636, 2.04, 21.204], [10.13, 5.638, 24.835], [6.175, 3.894, 25.212], [9.976, 3.857, 21.556], [2.039, 3.775, 21.571], [0.925, 7.394, 25.202], [2.043, 9.126, 19.641], [7.202, 2.161, 19.56], [2.298, 7.392, 23.732], [9.748, 9.26, 19.038], [8.983, 3.892, 25.264], [11.072, 1.092, 17.247], [0.924, 3.887, 25.21], [7.69, 5.633, 19.786], [4.591, 9.102, 19.567], [3.337, 7.473, 19.929], [3.394, 0.336, 19.742], [2.421, 5.639, 19.821], [7.546, 7.387, 23.734], [7.286, 9.256, 19.753], [3.41, 2.144, 23.452], [7.262, 0.512, 21.59], [5.258, 5.9, 16.275], [5.139, 6.36, 19.178], [0.886, 2.134, 23.254], [5.866, 2.183, 21.126], [8.665, 5.638, 23.442], [7.334, 7.459, 21.517], [6.132, 2.15, 23.252], [7.548, 0.392, 23.734], [3.41, 9.142, 23.44], [0.699, 9.078, 21.092], [6.174, 0.393, 25.201], [8.462, 0.452, 19.892], [5.847, 9.164, 21.184], [8.984, 7.384, 25.261], [9.799, 2.087, 19.648], [8.66, 2.143, 23.447], [3.734, 7.395, 25.259], [9.966, 0.211, 21.281], [4.881, 2.143, 24.838], [1.997, 7.426, 21.602], [2.295, 0.391, 23.734], [10.086, 7.286, 20.768], [3.734, 0.39, 25.26], [1.206, 9.08, 16.694], [0.883, 9.143, 23.248], [6.175, 7.392, 25.205], [8.381, 7.56, 19.659], [8.639, 3.833, 19.987], [3.734, 3.895, 25.269], [4.882, 5.642, 24.838], [0.748, 5.517, 21.052], [6.133, 9.137, 23.245], [8.278, 2.118, 15.443], [8.36, 0.594, 17.763], [7.254, 3.854, 21.594], [0.89, 5.637, 23.255], [3.693, 0.373, 17.754], [0.924, 0.387, 25.208], [8.657, 9.139, 23.452], [10.783, 6.573, 16.925], [2.015, 0.396, 21.544], [9.457, 10.004, 15.48], [7.425, 2.264, 17.082], [10.771, 4.112, 16.056], [0.266, 6.076, 14.379], [2.258, 7.987, 14.647], [2.65, 5.504, 15.695], [10.432, 4.773, 19.321], [2.983, 3.84, 17.789], [7.346, 10.049, 14.979], [4.748, 7.355, 21.448], [7.386, 7.406, 17.817], [1.853, 10.185, 14.874], [11.006, 3.143, 17.956], [4.19, 4.196, 16.391], [2.506, 1.228, 12.016], [4.461, 2.125, 19.66], [5.297, 8.933, 16.647], [3.608, 3.248, 14.983], [10.142, 10.068, 17.23], [2.014, 7.182, 16.345], [9.617, 1.976, 13.886], [6.056, 0.792, 16.384], [8.656, 3.443, 17.823], [4.749, 0.381, 21.348], [0.846, 1.741, 14.583], [7.21, 8.247, 14.198], [1.602, 3.973, 14.312], [9.877, 3.651, 13.43], [5.81, 3.353, 17.009], [5.374, 1.003, 11.977], [1.231, 7.205, 12.867], [5.583, 7.25, 17.498], [3.282, 7.389, 17.702], [8.168, 6.555, 13.707]]}, "notes_on_the_results": {"known_limit": "Where our DFT code holds a lanthanide's 4f shell in the core, it uses pslibrary's PAW files with an added f projector. That projector was set by agreement with VASP, so a repeat in VASP isn't wholly independent. "}, "run_times": ["melt and quench of 2 cells with the learned potential PET-MAD, 64 runs (180 atoms): 2,581 to 5,042 s each on 4 vCPUs (AMD EPYC, Intel Xeon).", "r²SCAN relaxation in our DFT code, 128 runs (180 atoms): 157 to 736 s each on 16 vCPUs (AMD EPYC, Intel Xeon).", "HSE06 single point in our DFT code, 4 runs (180 atoms): 952 to 1,019 s each on 16 vCPUs (AMD EPYC)."]}